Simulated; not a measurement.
{"formula": "BaGa2Ge2O8", "space_group": "P2_1/c", "property": "self-trapping of a carrier as a small polaron", "of": {"carrier": "electron"}, "method": {"name": "r²SCAN supercell at one k-point, searched from several distortions in PBEsol, with the carrier's self-interaction avoided by taking its energy from an orbital of the distorted, neutral cell and its forces from a run with a twentieth of it, and corrected for the cell's size", "program": "VASP 6.6.1, with our DFT code for the permittivities, and pydefect 0.10.1 for the correction", "known_error": "In 34 cases in oxides and halides, of which only three were free holes, it agreed with measurement on whether a carrier traps itself."}, "notes": ["A starting distortion around a single atom was calculated for Ga and Ge, and for no other element.", "The remaining notes are on the crystal's structure and ground state.", "The gap in r²SCAN is typically 20 to 30% too narrow, by our tests."], "structure": {"cell": {"a": 8.794, "b": 9.954, "c": 9.372, "beta": 90.32}, "sites": [["Ba", "4e", 0.2499, 0.0879, 0.1087], ["Ga", "4e", 0.0712, 0.6919, 0.0615], ["Ga", "4e", 0.4328, 0.0798, 0.7288], ["Ge", "4e", 0.0628, 0.0835, 0.7355], ["Ge", "4e", 0.4386, 0.6961, 0.065], ["O", "4e", 0.006, 0.0771, 0.3027], ["O", "4e", 0.0587, 0.6336, 0.6257], ["O", "4e", 0.0629, 0.1916, 0.5898], ["O", "4e", 0.2447, 0.0879, 0.8137], ["O", "4e", 0.2609, 0.6433, 0.0065], ["O", "4e", 0.4297, 0.1906, 0.5746], ["O", "4e", 0.4411, 0.6363, 0.624], ["O", "4e", 0.4928, 0.0896, 0.2992]], "relaxed_in": "r²SCAN", "starting_structure": "a measured one from the Crystallography Open Database"}, "values": {"trapping_energy_eV": 0.0}, "ground_state": {"method": "r²SCAN", "program": "our DFT code", "energy_above_hull_meV_per_atom": 0, "magnetic_order": "none"}, "notes_on_the_results": {"notes": ["The supercell has 104 atoms, and its images lie 12.8 Å apart. In that cell, at one mean-value k-point, away from Γ, VASP relaxed five starting distortions with PBEsol, and then with r²SCAN the two lowest that stayed localised and the likeliest that didn't. In r²SCAN, at that k-point, the undistorted cell's lowest empty orbital is 58% on O, 19% on Ga and 18% on Ge, counting only what lies within spheres about the atoms, which would miss much of it if it is s-like. The electron's level is the energy of the lowest empty orbital of the distorted, neutral cell.", "A localised electron is only metastable, and costs 0.05 eV more than a free one at the conduction-band bottom. So the trapping energy is given as 0, though that cost is within this method's error. Its level lies 2.39 eV below that edge, and the distortion costs 2.44 eV.", "35% of its orbital is on one Ge, with 52% in all on three O nearby. The Ge's 4 bonds to O, of 1.76 Å, lengthen by between 0.06 and 0.16 Å. The Ge moves 0.38 Å relative to those neighbours.", "These energies already include pydefect's correction for the cell's small size, mostly for the ions' polarisation beyond it. It lowers the electron's energy by 0.36 eV and deepens its level by 0.71 eV, but those parts depend on the supercell, and only the totals belong to the crystal. The correction uses a high-frequency permittivity of 2.8 to 2.9 by axis, and a static permittivity of 7.1 to 7.3 by axis.", "The remaining notes are on the crystal's structure and ground state.", "An estimate puts this formula's other structure higher. It rests on a stored DFT result in our DFT code's r²SCAN+rVV10, shifted by a fit to the scale of our DFT code's r²SCAN. Only the shift depends on a structure that a learned potential relaxed."]}, "run_times": {"this_property": ["Our DFT code, r²SCAN single point (52 atoms, 16 k-points): 18 s on 16 vCPUs (AMD EPYC).", "Our DFT code, r²SCAN DFPT Γ-point phonons, permittivity and Born charges with their ground state (52 atoms, 16 k-points, further k-points of its own for the field's response): 4.8 min on 16 vCPUs (AMD EPYC).", "pydefect, finite-size charge corrections, 5 runs: 2 to 4 s each on 4 vCPUs (AMD EPYC), summing to 16 s."]}}